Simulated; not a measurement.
{"formula": "Bi4HgS7", "space_group": "Cm", "property": "spin–orbit splittings at the band edges", "method": {"name": "r²SCAN with spin–orbit coupling", "program": "dft", "known_error": "In our tests on 11 semiconductors with no atom heavier than tellurium, r²SCAN's split-off energies were typically 5% under the measured ones (in Carrier and Wei, arXiv:cond-mat/0403409), while its gaps are usually too narrow, and its spin splittings have had only one test against measurement (Sakano et al., arXiv:1205.3005)."}, "notes": ["The bands, and so the gap, were made self-consistent with spin–orbit coupling, with no atom moved.", "Coordinates of k are in the reciprocal axes of the conventional cell.", "The remaining notes are on the crystal's structure and ground state.", "The ground state's two gaps alone don't show whether spin–orbit coupling has inverted the bands.", "Without spin–orbit coupling, the gap in r²SCAN+rVV10 of a compound of Pb, Bi or Po can be far wider than the real one, as it is in PbTe and Bi₂Te₃.", "With spin–orbit coupling a gap in r²SCAN+rVV10 is usually too narrow, unless the bands are inverted, so it needn't be nearer the real one than the gap without."], "caution": "Some of these results are doubtful; see the notes after them.", "values": {"r²SCAN_gap_without_the_coupling_eV": 1.14, "r²SCAN_gap_with_the_coupling_eV": 0.53, "valence_top_at": "near k = (1, 0, −0.08)", "conduction_bottom_at": "near k = (1, 0, −0.33)", "valence_spin_splitting_meV": 16, "valence_spin_splitting_coefficient_α_eV_Å": 0.23, "conduction_spin_splitting_meV": 59, "conduction_spin_splitting_coefficient_α_eV_Å": 0.81}, "structure": {"cell": {"a": 13.581, "b": 4.012, "c": 11.691, "beta": 107.56}, "sites": [["Bi", "2a", 0, 0, 0], ["Bi", "2a", 0.1531, 0, 0.4322], ["Bi", "2a", 0.3137, 0, 0.1582], ["Bi", "2a", 0.6711, 0, 0.7432], ["Hg", "2a", 0.9065, 0, 0.5674], ["S", "2a", 0.0319, 0, 0.7636], ["S", "2a", 0.2751, 0, 0.6532], ["S", "2a", 0.3458, 0, 0.9463], ["S", "2a", 0.5506, 0, 0.5171], ["S", "2a", 0.6556, 0, 0.0513], ["S", "2a", 0.7796, 0, 0.3744], ["S", "2a", 0.9612, 0, 0.2143]], "relaxed_in": "r²SCAN+rVV10", "starting_structure": "a calculated one from the Alexandria database"}, "ground_state": {"method": "r²SCAN+rVV10", "program": "dft", "energy_above_hull_meV_per_atom": 24, "magnetic_order": "none"}, "notes_on_the_results": {"notes": ["In so narrow a gap the coupling may have inverted the bands, which this calculation doesn't check.", "Without the coupling, neither edge is a threefold level that lies clear of the other bands, so no split-off energy is given.", "Spins at the valence edge: the band's two branches lie 16 meV apart. The edge lies 0.047 Å⁻¹ from the zone-boundary point k = (1, 0, 0), where time reversal makes them meet, and 4.0 meV higher than the band there. Near that point they part by 2αk, with a linear coefficient α of 0.23 eV Å roughly along [1 0 −3], 0.06 along [0 1 0], and next to nothing at right angles to both. The spins keep mostly to one axis, along [0 1 0]. Their component along it makes up 95% of their squared length, with each direction of k weighted by its splitting squared. Rashba's pattern makes up 27% of the spins' squared length, with the same weights.", "Spins at the conduction edge: the band's two branches lie 59 meV apart. The edge lies 0.094 Å⁻¹ from the zone-boundary point k = (1, 0, −0.5), where time reversal makes them meet, and 17 meV lower than the band there. Near that point they part by 2αk, with a linear coefficient α of 0.81 eV Å along [0 1 0], 0.43 roughly along [1 0 3], and next to nothing at right angles to both. The edge's offset is partly in a direction with less splitting, and parts the levels only as 0.050 Å⁻¹ would at the largest α. The spins circle round the point at right angles to k, in Rashba's pattern. Their component along any one axis makes up at most 78% of their squared length, with each direction of k weighted by its splitting squared. Rashba's pattern makes up 86% of the spins' squared length, with the same weights."]}, "run_times": {"this_property": ["r²SCAN single point, 2 runs (12 atoms): 15 s (36 k-points) and 32 s (120 k-points) on 4 vCPUs (Intel Xeon).", "r²SCAN single point with band energies (12 atoms, 36 k-points, bands at 73 k-points): 18 s on 16 vCPUs (Intel Xeon).", "r²SCAN single point with band energies (12 atoms, 36 k-points, bands at 23 k-points): 28 s on 4 vCPUs (Intel Xeon).", "r²SCAN+SOC single point with band energies (12 atoms, 36 k-points, with a search for the band edges over many further k-points): 56 s on 16 vCPUs (Intel Xeon).", "Together these used 25 vCPU-minutes."]}}